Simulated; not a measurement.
{"formula": "Pd5SbSe", "space_group": "P4/mmm", "property": "plasma frequency and Fermi velocity", "method": {"name": "r²SCAN", "program": "The DFT code and BoltzTraP2 26.3.1", "known_error": "In our tests on 28 metals, its plasma frequencies missed the measured ones by 13% in the median and were mostly too high, most of all in the magnets Fe and FeSn, at 1.7 and 2.6 times the measured."}, "notes": ["BoltzTraP2 interpolated the bands from 168 irreducible k-points. The sums over the Fermi surface are at 300 K, without spin–orbit coupling. The plasma frequency is Drude's, unscreened. All electrons are taken to have one mean free path λ, which isn't calculated. Correlations that make electrons heavier are left out."], "structure": {"cell": {"a": 4.146, "c": 6.866}, "sites": [["Pd", "1a", 0, 0, 0], ["Pd", "4i", 0, 0.5, 0.277], ["Sb", "1c", 0.5, 0.5, 0], ["Se", "1b", 0, 0, 0.5]], "relaxed_in": "r²SCAN", "starting_structure": "a calculated one from the Alexandria database"}, "values": {"plasma_frequency_eV": 4.4, "rms_fermi_velocity_1e5_m_per_s": 4.32, "resistivity_times_mean_free_path_1e-16_ohm_m2": 12.1, "lowest_plasma_frequency_eV": 4.0, "highest_plasma_frequency_eV": 4.59, "resistivity_times_mean_free_path_along_best_axis_1e-16_ohm_m2": 10.8, "resistivity_times_mean_free_path_along_worst_axis_1e-16_ohm_m2": 15.6}, "ground_state": {"method": "r²SCAN", "program": "dft", "energy_above_hull_meV_per_atom": 79, "magnetic_order": "none"}, "notes_on_the_results": {"notes": ["The plasma frequency is 4.59 eV in the ab plane and 4.00 along c, with a root mean square of 4.40. On their own k-mesh, these sums have 0.67 states per eV and atom at the Fermi level.", "The resistivity times λ is 10.8 × 10⁻¹⁶ Ω m² in the ab plane and 15.6 along c, with a harmonic mean of 12.1."]}, "run_times": {"this_property": ["r²SCAN single point with band energies, 2 runs (7 atoms, 384 k-points): 14 s (bands at 168 k-points) and 15 s (bands at 75 k-points) on 4 vCPUs (AMD EPYC).", "r²SCAN single point with band energies (7 atoms, 384 k-points, bands at 320 k-points): 13 s on 16 vCPUs (AMD EPYC).", "BoltzTraP2, band interpolation and Boltzmann transport, 2 runs (7 atoms, 5 bands): 8 s (75 irreducible k-points) and 8 s (168 irreducible k-points) on 4 vCPUs (AMD EPYC).", "Together these used 6.5 vCPU-minutes."]}}